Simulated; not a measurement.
{"formula": "Co2PS3", "space_group": "P2_1", "property": "Bader charges", "method": {"name": "r²SCAN, with Bader's analysis of the density", "program": "our DFT code", "known_error": "In our tests on over 100 crystals, our DFT code's and VASP's mean charges of an element differed by 0.01 e in the median, and by about 0.3 e at most, in perchlorates, where our DFT code's match a calculation with all the electrons."}, "notes": ["Sites are numbered by element in the order of the structure's list, and are given only where an element's atoms differ by 0.05 e or more.", "A Bader charge is not an oxidation state: in a salt it's usually smaller, and in an alloy it also counts how the atoms share the space.", "Our own script averages the atoms' charges, and gives any maximum of the density on a bond between two like atoms of a non-metal or metalloid to those atoms.", "Electrons between the atoms, as in an electride, count as an atom's unless the density has a maximum there.", "The remaining notes are on the crystal's structure and ground state.", "Without a U, r²SCAN can turn an insulating sulfide or selenide with moments into a metal, as r²SCAN did GaV₄S₈ in our tests, though most such metals had no gap in HSE06 either.", "r²SCAN can give a metal moments that are too large, or that the real one lacks, and can choose the wrong order."], "values": {"mean_charges_e": {"Co": 0.61, "P": 0.13, "S": -0.45}, "charges_of_unlike_sites_e": {"Co1": 0.56, "Co2": 0.65, "S1": -0.66, "S2": -0.34, "S3": -0.34}, "mean_basin_volumes_Å3": {"Co": 9.7, "P": 14.5, "S": 15.9}}, "structure": {"cell": {"a": 5.414, "b": 5.465, "c": 5.506, "beta": 90.76}, "sites": [["Co", "2a", 0.0005, 0, 0.2455], ["Co", "2a", 0.496, 0.5036, 0.2489], ["P", "2a", 0.1115, 0.6172, 0.1341], ["S", "2a", 0.1115, 0.8893, 0.6377], ["S", "2a", 0.383, 0.1143, 0.1395], ["S", "2a", 0.3847, 0.3915, 0.6419]], "relaxed_in": "r²SCAN", "starting_structure": "a calculated one from the Materials Project"}, "ground_state": {"method": "r²SCAN", "program": "our DFT code", "energy_above_hull_meV_per_atom": 36, "magnetic_order": "ferromagnetic"}, "run_times": {"this_property": ["Our DFT code, r²SCAN single point with Bader charges (12 atoms, 588 k-points, spin-polarised): 92 s on 16 vCPUs (AMD EPYC)."]}}